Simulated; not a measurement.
{"formula": "La2Mn3FeSi4", "space_group": "P-4m2", "property": "Bader charges", "method": {"name": "r²SCAN, with Bader's analysis of the density", "program": "our DFT code", "known_error": "In our tests on over 100 crystals, our DFT code's and VASP's mean charges of an element differed by 0.01 e in the median, and by about 0.3 e at most, in perchlorates, where our DFT code's match a calculation with all the electrons."}, "notes": ["Sites are numbered by element in the order of the structure's list, and are given only where an element's atoms differ by 0.05 e or more.", "A Bader charge is not an oxidation state: in a salt it's usually smaller, and in an alloy it also counts how the atoms share the space.", "Our own script averages the atoms' charges, and gives any maximum of the density on a bond between two like atoms of a non-metal or metalloid to those atoms.", "Electrons between the atoms, as in an electride, count as an atom's unless the density has a maximum there.", "The remaining notes are on the crystal's structure and ground state.", "r²SCAN puts the magnetic metals Cr, Fe and Co too low in energy beside many of their compounds, so one that has been made can seem unstable, most of all where that element is among its competing phases.", "r²SCAN can give a metal moments that are too large, or that the real one lacks, and can choose the wrong order."], "values": {"mean_charges_e": {"La": 1.47, "Mn": 0.38, "Fe": -0.21, "Si": -0.97}, "charges_of_unlike_sites_e": {"Mn1": 0.41, "Mn2": 0.39, "Mn3": 0.34, "Si1": -0.79, "Si2": -1.14}, "mean_basin_volumes_Å3": {"La": 21.0, "Mn": 13.9, "Fe": 14.7, "Si": 20.3}}, "structure": {"cell": {"a": 4.162, "c": 10.356}, "sites": [["La", "2g", 0, 0.5, 0.2578], ["Mn", "1a", 0, 0, 0], ["Mn", "1b", 0.5, 0.5, 0], ["Mn", "1c", 0.5, 0.5, 0.5], ["Fe", "1d", 0, 0, 0.5], ["Si", "2g", 0, 0.5, 0.6191], ["Si", "2g", 0, 0.5, 0.8638]], "relaxed_in": "r²SCAN", "starting_structure": "a calculated one from the Materials Project"}, "ground_state": {"method": "r²SCAN", "program": "our DFT code", "energy_above_hull_meV_per_atom": 12, "magnetic_order": "ferrimagnetic"}, "run_times": {"this_property": ["Our DFT code, r²SCAN single point with Bader charges (10 atoms, 576 k-points, spin-polarised): 49 s on 16 vCPUs (AMD EPYC)."]}}